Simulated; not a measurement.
{"formula": "Ca3GeO", "space_group": "Pnma", "property": "Seebeck coefficient against doping and temperature", "of": {"carriers": "holes"}, "method": {"name": "Boltzmann equation at a constant relaxation time, on r²SCAN's bands with spin–orbit coupling", "program": "The DFT code and BoltzTraP2 26.3.1", "known_error": "In our tests on 18 doped crystals with gaps under 1 eV in r²SCAN, it missed 76 measured coefficients by 24 μV/K in the median, and nine in ten by under 100. Our checks add no k-points between the lines that a note describes, so a value can occasionally be off by several times what they show, above all where many bands cross near an edge, as in a supercell."}, "notes": ["The undoped values hang on the gap, and the coefficient above all on the assumption that electrons and holes have the same relaxation time. At 300 K they hold only for a perfect crystal, since a real one's defects can outnumber so few carriers.", "Each mass is that of one parabolic band with as many holes and the same conductivity or Seebeck coefficient. Those are of the holes alone, and count the undoped crystal's own among them.", "The values without an axis are for grains of all orientations side by side.", "While one sign of carrier conducts, the coefficient depends on how the relaxation time changes with energy, and not on its length. The second set of values has scattering in proportion to the density of states, which in doped crystals missed measurements by more, nearly always falling short, and sometimes had the wrong sign.", "Doping only moves the Fermi level in the static crystal's bands, which is crude at 10²¹ per cm³. Phonon drag and polarons are left out, and whether the crystal can be so doped or so heated isn't calculated."], "caution": "Some of these results are doubtful; see the notes after them.", "structure": {"cell": {"a": 6.649, "b": 9.413, "c": 6.669}, "sites": [["Ca", "4c", 0.002, 0.25, 0.0383], ["Ca", "8d", 0.2351, 0.0195, 0.7351], ["Ge", "4c", 0.4933, 0.25, 0.9989], ["O", "4a", 0, 0, 0]], "relaxed_in": "r²SCAN", "starting_structure": "a calculated one from the Alexandria database"}, "values": {"net_doping_per_cm3": [1e+18, 1e+19, 1e+20, 1e+21], "seebeck_coefficient_microvolt_per_K": {"300 K": [341, 169, 72, null], "600 K": [350, 278, 134, 51], "900 K": [88, 288, 186, 75]}, "seebeck_coefficient_with_scattering_by_density_of_states_microvolt_per_K": {"300 K": [252, null, 22, null], "600 K": [284, 180, 52, -8], "900 K": [null, 194, 88, -5]}, "seebeck_coefficient_by_axis_microvolt_per_K": {"a": {"300 K": [340, 169, 73, null], "600 K": [347, 279, 135, 52], "900 K": [81, 287, 187, 77]}, "b": {"300 K": [null, null, 72, null], "600 K": [null, null, 133, 49], "900 K": [null, 288, 185, 73]}, "c": {"300 K": [342, 169, 72, null], "600 K": [352, 279, 134, 51], "900 K": [89, 289, 186, 75]}}, "conductivity_over_relaxation_time_1e18_per_ohm_m_s": {"300 K": [null, 1.4, 11, null], "600 K": [0.16, 1.2, 10, 63], "900 K": [0.64, 1.2, 9.3, 59]}, "conductivity_over_relaxation_time_by_axis_1e18_per_ohm_m_s": {"a": {"300 K": [0.15, 1.4, 11, null], "600 K": [0.15, 1.2, 10, 64], "900 K": [0.64, 1.2, 9.3, 59]}, "b": {"300 K": [null, null, 11, null], "600 K": [null, null, 10, 63], "900 K": [null, 1.2, 9.4, 58]}, "c": {"300 K": [0.15, 1.4, 11, null], "600 K": [0.16, 1.2, 10, 63], "900 K": [0.63, 1.2, 9.3, 58]}}, "undoped_seebeck_coefficient_microvolt_per_K": {"300 K": null, "600 K": null, "900 K": 32}, "undoped_seebeck_coefficient_with_scattering_by_density_of_states_microvolt_per_K": {"300 K": null, "600 K": null, "900 K": 36}, "undoped_seebeck_coefficient_by_axis_microvolt_per_K": {"a": {"300 K": null, "600 K": 8, "900 K": 26}, "b": {"300 K": null, "600 K": null, "900 K": null}, "c": {"300 K": null, "600 K": 20, "900 K": 34}}, "undoped_conductivity_over_relaxation_time_1e18_per_ohm_m_s": {"300 K": null, "600 K": 0.094, "900 K": 0.63}, "undoped_conductivity_over_relaxation_time_by_axis_1e18_per_ohm_m_s": {"a": {"300 K": 0.00072, "600 K": 0.094, "900 K": 0.63}, "b": {"300 K": null, "600 K": null, "900 K": null}, "c": {"300 K": 0.00071, "600 K": 0.093, "900 K": 0.62}}, "undoped_carriers_of_each_sign_per_cm3": {"300 K": 2400000000000000.0, "600 K": 3.9e+17, "900 K": 3.1e+18}, "fermi_level_below_the_valence_band_top_eV": {"300 K": [-0.03, 0.05, 0.19, null], "600 K": [-0.12, 0.0, 0.17, 0.49], "900 K": [-0.17, -0.08, 0.13, 0.46]}, "conductivity_mass_in_electron_masses": {"300 K": [null, 0.2, 0.26, null], "600 K": [0.23, 0.23, 0.27, 0.44], "900 K": [0.27, 0.27, 0.3, 0.48]}, "seebeck_mass_in_electron_masses": {"300 K": [0.3, 0.34, 0.54, null], "600 K": [0.41, 0.43, 0.56, 0.85], "900 K": [0.52, 0.53, 0.61, 0.86]}, "highest_power_factor_over_relaxation_time_1e10_W_per_m_K2_s": {"300 K": null, "600 K": 20, "900 K": 38}, "doping_at_that_power_factor_per_cm3": {"300 K": null, "600 K": 2e+20, "900 K": 3e+20}, "seebeck_coefficient_at_that_power_factor_microvolt_per_K": {"300 K": null, "600 K": 98, "900 K": 119}, "with_a_coefficient_of_at_least_100_microvolt_per_K": {"highest_power_factor_over_relaxation_time_1e10_W_per_m_K2_s": {"300 K": null, "600 K": 20}, "doping_at_that_power_factor_per_cm3": {"300 K": null, "600 K": 2e+20}, "seebeck_coefficient_at_that_power_factor_microvolt_per_K": {"300 K": null, "600 K": 101}}, "gap_of_these_bands_eV": 0.38}, "ground_state": {"method": "r²SCAN", "program": "dft", "energy_above_hull_meV_per_atom": 0, "magnetic_order": "none"}, "notes_on_the_results": {"notes": ["The undoped crystal's own electrons and holes change the coefficient by 10 μV/K or more up to 10¹⁸ per cm³ at 600 K and up to 10¹⁹ at 900 K, and the second set's often at heavier doping and lower temperature too. Those values hang on the gap, and on giving electrons and holes the same relaxation time. r²SCAN usually makes a gap too narrow. HSE06 gives these bands a gap of 0.65 eV.", "The bands have a gap of 0.38 eV, against a gap of 0.43 eV without spin–orbit coupling.", "Within 0.3 eV of their top, the valence bands have maxima at Γ (one valley), at Γ (one valley, 0.02 eV lower) and at Γ (one valley, 0.16 eV lower).", "The sums count the calculated bands' states within 1.2 eV of the band edges, with BoltzTraP2's limit on the Fermi function's argument (fd._FD_XMAX) set to 60. For the second set, our script finds the mean squared velocity at each energy in bins of 0.005 meV, on up to eight randomly shifted k-meshes.", "BoltzTraP2 interpolated the bands from 674 k-points that symmetry leaves distinct, and misses further points near the edges by about 2 meV. The crystal's lattice planes lie up to 9.4 Å apart, so each k-point near a band edge was put on a line of 12 across the zone, at right angles to those planes. As a check, the sums were repeated with lines of half as many, and with a Fourier series that is smoother from one line to the next, each time with other random shifts. That changes the given tables of Seebeck coefficients and conductivities by 5% or less, with a coefficient's size taken as at least 86 μV/K and at most 500. Any that it changes by over 5%, or doesn't give, is null, as is an axis's coefficient wherever its conductivity is. So is any mass or power factor that rests on one, or itself changes by over 10%, or whose best doping isn't settled.", "A Seebeck coefficient is also null where the Fermi level would lie over 0.5 eV beyond the gap, which wasn't calculated.", "The highest power factor is sought among the dopings of 10¹⁷ to 10²¹ per cm³ that give the coefficient the carriers' own sign, and leave the Fermi level within 0.5 eV of the gap. At 600 K its coefficient is under 100 μV/K in size, so the carriers' own conduction of heat would leave a poor thermoelectric.", "The remaining notes are on the crystal's structure and ground state.", "In r²SCAN, a gap as narrow as this crystal's is often half the real one, or less."]}, "run_times": {"this_property": ["r²SCAN+SOC single point with band energies, 4 runs (20 atoms, 54 k-points): from 33 s (bands at 26 k-points) to 83 s (bands at 61 k-points) on 16 vCPUs (AMD EPYC), summing to 3.7 min.", "r²SCAN+SOC single point with band energies, 3 runs (20 atoms, 54 k-points, bands at 162 k-points): 4.2 to 4.8 min each on 16 vCPUs (Intel Xeon), summing to 13 min.", "BoltzTraP2, band interpolation and Boltzmann transport, 3 runs (20 atoms, 15 bands): from 22 s to 34 s (both of those: 674 irreducible k-points) on 4 vCPUs (AMD EPYC), summing to 86 s.", "BoltzTraP2, band interpolation and search for valleys (20 atoms, 15 bands, 194 irreducible k-points): 4 s on 4 vCPUs (AMD EPYC).", "Together these used 4.7 vCPU-hours."]}}